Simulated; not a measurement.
{"formula": "Sc4SiTe3", "space_group": "I4/mmm", "property": "relaxed structure and formation energy", "method": {"name": "r²SCAN", "program": "dft", "known_error": "On compounds other than oxides and halides in our tests, it missed measured formation enthalpies by 0.06 eV per atom and volumes by 1.6% on average. Its competing phases and elements may have used any of our builds. Put on one zero, their energies agreed within 0.13 meV per atom in nine of ten, but about one magnetic run in fifty ended in another state."}, "notes": ["A learned potential took the relaxation's first steps, and DFT finished it. No distortion of lower symmetry was looked for, except any that an order of spins or orbitals brings, so the crystal may be unstable against one.", "The values with spin–orbit coupling rest on a further run, with no atom moved. All the others leave it out.", "The hull is built from a list of measured and predicted phases of these elements, in the same method. Most of those were relaxed by a learned potential and then loosely by DFT, which in a few left the potential's cell as it was.", "In our tests the cohesive energies of 22 transition metals missed by 0.4 eV per atom on average, and a compound carries its elements' errors in proportion.", "The states at the Fermi level are averaged over about 0.1 eV.", "A label such as Sc1 counts that element's sites, in the structure's order.", "The formation energy is relative to hcp Sc (ferromagnetic in r²SCAN, unlike the real metal; the moments lower that metal by about 40 meV per Sc atom), diamond Si and trigonal Te."], "values": {"formation_energy_eV_per_atom": -1.187, "energy_above_hull_meV_per_atom": 55, "cohesive_energy_eV_per_atom": 4.64, "band_gap_eV": 0.0, "states_at_fermi_level_per_eV_per_atom": 0.47, "unenhanced_sommerfeld_coefficient_mJ_per_K2_per_mol_of_atoms": 1.11, "density_g_per_cm3": 5.02, "volume_Å3_per_atom": 24.41, "magnetic_order": "none", "formation_energy_with_spin_orbit_eV_per_atom": -1.179, "band_gap_with_spin_orbit_eV": 0.0, "states_at_fermi_level_with_spin_orbit_per_eV_per_atom": 0.47, "dimensions_of_bonding": 3, "is_polar": false, "nearest_neighbours_Å": {"Sc–Si": 2.62, "Sc–Te": 2.88}, "neighbours": {"Sc1": "2 Si at 2.88 Å and 4 Te (2 at 2.88 and 2 at 2.93 Å)", "Sc2": "1 Si at 2.62 Å and 5 Te (4 at 2.90 and 1 at 3.25 Å)", "Si": "6 Sc (2 at 2.62 and 4 at 2.88 Å) [octahedron, uneven bonds]", "Te1": "6 Sc (4 at 2.88 and 2 at 3.25 Å)", "Te2": "6 Sc (4 at 2.90 and 2 at 2.93 Å)"}, "shortest_distances_of_other_pairs_Å": {"Sc–Sc": 3.9}, "lowest_mixture_of_other_formulas": [{"formula": "Sc5Te6", "space_group": "P-3m1", "share_of_atoms": 0.688, "formation_energy_eV_per_atom": -1.433, "structure_is_by_analogy": true}, {"formula": "Sc5Si3", "space_group": "P6_3/mcm", "share_of_atoms": 0.25, "formation_energy_eV_per_atom": -0.81, "structure_is_from": "the Materials Project"}, {"formula": "ScSi", "space_group": "Cmcm", "share_of_atoms": 0.062, "formation_energy_eV_per_atom": -0.87, "structure_is_from": "the Materials Project"}], "energy_above_that_mixture_meV_per_atom": 55}, "structure": {"cell": {"a": 5.769, "c": 11.734}, "sites": [["Sc", "4c", 0, 0.5, 0], ["Sc", "4e", 0, 0, 0.2231], ["Si", "2a", 0, 0, 0], ["Te", "2b", 0, 0, 0.5], ["Te", "4d", 0, 0.5, 0.25]], "relaxed_in": "r²SCAN", "before_relaxation": {"source": "a calculated one from the Alexandria database", "space_group": "I4/mmm", "cell": {"a": 5.773, "c": 11.699}, "sites": [["Sc", "4c", 0, 0.5, 0], ["Sc", "4e", 0, 0, 0.2252], ["Si", "2a", 0, 0, 0], ["Te", "2b", 0, 0, 0.5], ["Te", "4d", 0, 0.5, 0.25]]}}, "notes_on_the_results": {"notes": ["Through its 4 Te, Sc1 shares edges with 4 Sc, and corners with 12 Sc (Sc–Te–Sc 84 to 180°). Through its 5 Te, Sc2 shares edges with 8 Sc, and corners with 9 Sc (Sc–Te–Sc 84 to 180°). That count leaves out Si.", "Another structure of this formula, one from Alexandria in space group P2/c, lies 50 meV per atom below the crystal. That structure has a formation energy of −1.237 eV per atom and 24.5 Å³ per atom, and is listed with 16 atoms in its primitive cell. On its own mesh of k-points, that structure's gap is zero in r²SCAN.", "No lower state came from starting with parallel or opposed spins."]}, "run_times": {"relaxation_and_ground_state": ["The learned potential PET-MAD, first guess at the structure, which DFT may not use (8 atoms): 11 s on 4 vCPUs (AMD EPYC).", "r²SCAN single point (8 atoms, 75 k-points, spin-polarised): 10 s on 4 vCPUs (AMD EPYC).", "r²SCAN relaxation (8 atoms, 200 k-points, 5 steps): 14 s on 4 vCPUs (AMD EPYC).", "r²SCAN relaxation (8 atoms, 432 k-points, 4 steps): 11 s on 16 vCPUs (AMD EPYC).", "r²SCAN single point, 11 runs: from 6 s (8 atoms, 200 k-points, light settings) to 26 s (16 atoms, 100 k-points, spin-polarised, light settings) on 4 vCPUs (AMD EPYC), summing to 2.6 min.", "r²SCAN single point (16 atoms, 108 k-points, spin-polarised, light settings): 13 s on 16 vCPUs (AMD EPYC).", "r²SCAN single point with band energies (8 atoms, 245 k-points, bands at 105 k-points): 16 s on 4 vCPUs (AMD EPYC).", "r²SCAN single point with density of states (8 atoms, 5×5×5 k-mesh, 10×10×10 k-mesh for the density of states): 12 s on 4 vCPUs (AMD EPYC).", "r²SCAN+SOC single point with density of states (8 atoms, 5×5×5 k-mesh, 10×10×10 k-mesh for the density of states): 20 s on 16 vCPUs (AMD EPYC).", "Together these used 27 vCPU-minutes."]}}